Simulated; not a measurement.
{"formula": "Rb2Co3S4", "space_group": "Ibam", "property": "Bader charges", "method": {"name": "r²SCAN, with Bader's analysis of the density", "program": "our DFT code", "known_error": "In our tests on over 100 crystals, our DFT code's and VASP's mean charges of an element differed by 0.01 e in the median, and by about 0.3 e at most, in perchlorates, where our DFT code's match a calculation with all the electrons."}, "notes": ["A Bader charge is not an oxidation state: in a salt it's usually smaller, and in an alloy it also counts how the atoms share the space.", "Our own script averages the atoms' charges, and gives any maximum of the density on a bond between two like atoms of a non-metal or metalloid to those atoms.", "The remaining notes are on the crystal's structure and ground state.", "r²SCAN's large moments can open a gap in a chalcogenide or pnictide of Fe, Co or Ni that is really a metal, as FeSe is, though a real gap may also be over twice as wide.", "r²SCAN can choose the wrong magnetic order, or give one to a crystal that really has none."], "caution": "The crystal's structure or ground state is in some doubt; see the notes after the results.", "structure": {"cell": {"a": 5.568, "b": 11.051, "c": 13.331}, "sites": [["Rb", "8j", 0.2339, 0.3786, 0], ["Co", "4a", 0, 0, 0.25], ["Co", "8g", 0, 0.2656, 0.25], ["S", "16k", 0.2242, 0.1314, 0.1557]], "relaxed_in": "r²SCAN", "starting_structure": "a calculated one from the Materials Project"}, "values": {"mean_charges_e": {"Rb": 0.82, "Co": 0.85, "S": -1.05}, "mean_basin_volumes_Å3": {"Rb": 26.4, "Co": 12.7, "S": 28.6}}, "ground_state": {"method": "r²SCAN", "program": "our DFT code", "energy_above_hull_meV_per_atom": 0, "magnetic_order": "antiferromagnetic"}, "notes_on_the_results": {"notes": ["The remaining notes are on the crystal's structure and ground state.", "Learned potentials relaxed some other structures of this formula and put them higher, and DFT didn't calculate them, so one may still be lower.", "A non-collinear magnetic order, of which none was calculated, is likely to be lower.", "In its magnetic order, a distortion strains the crystal by up to 0.4% and shifts atoms by up to 0.03 Å, which is averaged out in the structure that is given."]}, "run_times": {"this_property": ["Our DFT code, r²SCAN single point with Bader charges (36 atoms, 72 k-points, spin-polarised): 1.8 min on 16 vCPUs (AMD EPYC)."]}}